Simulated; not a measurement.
{"material": "amorphous SiO₂/largely crystalline HfO₂ with an oxide layer of 75% Tc and 25% B", "family": "dipole layers between amorphous silica and largely crystalline hafnia", "design": {"dopant": "B", "codopant": "Tc", "share": 75}, "added_cations_1e14_per_cm2": {"B": 1.81, "Tc": 5.44}, "method": "Learned potentials made this structure. NEP89 quenched the two films, and PET-MAD relaxed them, and then, with every mass set to 25 u, melted the middle of the stack at 5000 K, held it at 3200 K for 4.5 ps, cooled it to 1400 K in 9 ps and then to 100 K, and relaxed it. r²SCAN at 500 eV (PAW, Γ point, dipole correction) then relaxed it for up to 12 steps, towards 0.12 eV/Å. Atoms tagged 0 stayed where the potentials put them, and those tagged 2 moved as one body. The undoped stacks' and crystalline oxides' values were calculated beforehand in the DFT code, with the same PAW files. A threshold shift is the vacuum step of a blank, which is the same stack with a layer of HfO₂, less this stack's. In trials with Tc alone, no chain of bonds joined the silica to the hafnia in 8 of 11 cells. The shift of such a cell is that of two separate faces with the oxide between them, and not of a bonded gate stack.", "check_against_measurements": "This method missed its check: for six elements, differences between mean shifts were 0.32 V off, where 0.25 was allowed and predicting no change gives 0.44. That supports a large change's direction, and not its size. The other quantities are unchecked. No measured shift was compared for B. No measured shift was compared for Tc.", "limits": "There is no silicon channel, gate metal or fixed charge, and the layer was put at the interface by hand. The potentials have no explicit long-range electrostatics. PET-MAD's energies favour large dipoles more than r²SCAN's do, so it probably exaggerates differences between layers. The slab's free faces can set its gap. The melt's height is fixed by an assumed volume for each oxide, which the added thickness mostly repeats.", "note": "This is one small glass. Its step scatters from glass to glass by 0.6 to 1.2 V, depending on the layer, so only the mean of many is a prediction. A state's shares are as the DFT code divides it among the atoms, and another division would give other shares.", "zero_of_the_shifts": "The blank only adds HfO₂ to HfO₂, which should shift nothing, yet its vacuum step lies 0.26 ± 0.05 V from that of the stack with no layer, for an unknown cause. So the zero of these shifts is unsure by about that much, and those from the blank were mostly more negative than the measured ones.", "r2SCAN": {"vacuum_step_hafnia_less_silica_eV": -0.918, "slab_gap_eV": 1.34, "highest_filled_state_shares": {"Si": 0.0, "O": 0.98, "Hf": 0.0, "Tc": 0.02, "B": 0.0}, "lowest_empty_state_shares": {"Si": 0.0, "O": 0.45, "Hf": 0.03, "Tc": 0.52, "B": 0.0}, "threshold_shift_V": -0.475, "largest_force_left_eV_per_angstrom": 0.111, "dopants": {"B": {"effective_coordination_number": 2.44, "oxygen_bond_angstrom": 1.309, "share_of_its_oxygens_on_Si": 0.6, "share_of_its_oxygens_on_Hf": 0.0}, "Tc": {"effective_coordination_number": 3.84, "oxygen_bond_angstrom": 1.714, "share_of_its_oxygens_on_Si": 0.04, "share_of_its_oxygens_on_Hf": 0.33}}, "Si_O_Si_bridges": 46, "oxygens_on_one_Si": 4, "O_O_bonds": 0}, "structure_from_the_learned_potentials": {"cell_angstrom": [10.5, 10.5, 31.0], "elements": "Si O O O O O O O O O Si Si O Si O O O O O Si O O Si Si Si O O Si O O O O O Si Si Si Si O O O Si O Si O O Si O Si O O O O O O O Si Si O O Si O Si Si O O Si O O O O O Si Hf Hf O Hf Hf O O O Hf O Hf O O O O O O O O O O O Hf Hf O O O O O O O O O O O Hf O O O Hf O Hf Hf O Hf O O Hf O Hf Hf O O Hf O O Hf O O Hf Hf O Hf O O O Hf O Hf O O Hf O Tc O O O O O O O O O O Tc B O O O O B Tc Tc O O Tc O O O Tc O O O O", "tags": "01001000000011111010000110011010001111010101011010101011001001100001111011121212221222222221112211222112122112121211121212221112211121211112122111111111111111111111111111111111", "positions_angstrom": [[1.001, 0.464, 6.038], [0.702, 9.521, 10.069], [0.733, 9.462, 5.411], [10.414, 1.648, 5.697], [2.734, 9.277, 11.814], [9.079, 9.995, 8.375], [3.467, 5.588, 7.25], [7.79, 6.24, 5.05], [2.524, 7.428, 5.425], [0.857, 7.606, 7.363], [3.625, 1.691, 6.502], [9.263, 5.832, 5.633], [8.991, 1.825, 12.051], [4.31, 9.588, 11.667], [6.012, 2.244, 11.873], [7.628, 4.1, 12.011], [7.428, 6.679, 11.459], [1.061, 4.887, 7.6], [1.128, 0.909, 11.846], [0.24, 6.236, 7.993], [2.949, 3.075, 6.988], [9.174, 3.035, 7.73], [0.988, 7.881, 5.76], [8.184, 5.291, 11.087], [2.134, 3.8, 10.947], [4.939, 6.402, 5.102], [7.831, 2.153, 5.672], [10.426, 1.798, 11.238], [0.331, 6.427, 9.585], [4.55, 7.909, 7.182], [4.871, 2.207, 9.565], [6.599, 3.22, 7.73], [0.977, 0.293, 7.644], [2.572, 4.368, 7.863], [7.61, 2.562, 11.553], [0.027, 10.487, 8.923], [0.558, 6.105, 11.153], [7.442, 9.069, 10.256], [10.41, 6.859, 5.04], [5.323, 8.318, 11.766], [3.802, 6.824, 6.217], [7.699, 2.365, 9.941], [9.294, 2.764, 6.106], [8.086, 4.824, 9.507], [5.089, 1.95, 5.834], [6.528, 7.837, 10.8], [2.624, 3.891, 9.401], [7.906, 3.385, 8.707], [0.65, 3.217, 11.117], [3.947, 0.714, 7.735], [4.679, 0.026, 12.957], [9.305, 6.053, 7.257], [10.194, 1.347, 9.713], [6.349, 5.993, 7.212], [1.862, 5.257, 11.564], [4.856, 2.977, 10.967], [7.565, 9.588, 8.706], [6.233, 4.165, 5.275], [0.71, 7.417, 12.057], [6.339, 5.727, 5.605], [6.504, 0.295, 8.48], [4.992, 0.708, 8.972], [1.221, 9.806, 11.609], [2.498, 0.951, 5.59], [7.126, 8.416, 7.687], [6.422, 2.822, 6.143], [9.533, 4.225, 5.38], [9.686, 5.429, 11.603], [5.882, 7.127, 9.499], [3.38, 3.007, 11.655], [4.549, 10.234, 10.197], [5.906, 7.376, 7.917], [1.775, 2.832, 21.813], [8.765, 2.752, 21.809], [7.056, 5.405, 18.432], [8.778, 7.026, 25.531], [5.266, 8.043, 21.789], [1.775, 8.28, 23.947], [1.1, 7.11, 19.8], [1.778, 0.305, 24.141], [3.527, 9.692, 24.43], [5.277, 8.28, 23.949], [7.043, 5.468, 20.504], [0.031, 5.876, 25.954], [3.527, 3.069, 25.902], [8.778, 5.553, 24.145], [0.028, 8.316, 25.903], [5.276, 3.03, 23.945], [7.024, 3.068, 25.901], [7.027, 8.318, 25.906], [3.529, 0.629, 25.955], [9.521, 7.583, 13.788], [3.358, 6.9, 21.777], [7.009, 4.162, 22.272], [3.528, 4.441, 24.43], [0.028, 9.691, 24.433], [10.491, 4.156, 22.265], [3.6, 1.657, 22.004], [0.028, 3.068, 25.9], [7.027, 0.629, 25.96], [1.778, 3.031, 23.945], [7.055, 9.406, 22.278], [0.172, 9.44, 12.837], [3.528, 5.878, 25.958], [3.15, 5.432, 18.457], [8.777, 8.28, 23.949], [5.28, 0.305, 24.141], [0.024, 0.233, 20.609], [0.232, 4.916, 18.433], [5.276, 5.555, 24.142], [8.75, 4.116, 20.355], [7.027, 9.691, 24.435], [3.606, 4.185, 22.275], [1.779, 7.025, 25.529], [5.305, 2.841, 21.852], [1.707, 4.996, 16.111], [7.171, 0.073, 20.554], [8.777, 0.304, 24.146], [5.308, 6.669, 20.255], [5.278, 1.776, 25.529], [5.278, 9.558, 20.441], [8.777, 1.776, 25.53], [5.277, 7.026, 25.531], [7.026, 5.879, 25.955], [0.033, 1.671, 22.091], [3.449, 0.164, 20.64], [1.757, 1.405, 20.305], [0.028, 0.628, 25.956], [1.779, 1.778, 25.528], [1.858, 9.39, 20.348], [0.042, 9.441, 22.257], [1.696, 8.04, 21.858], [7.026, 4.442, 24.43], [3.487, 9.41, 22.306], [0.029, 4.442, 24.43], [7.394, 9.529, 13.445], [6.951, 1.602, 21.903], [0.062, 6.834, 22.074], [8.763, 7.966, 21.838], [1.78, 5.556, 24.139], [10.38, 5.37, 20.552], [3.524, 8.319, 25.9], [8.777, 3.03, 23.947], [3.712, 5.355, 20.485], [5.186, 4.585, 10.64], [1.79, 4.545, 17.716], [10.441, 7.526, 17.365], [3.537, 6.414, 10.007], [7.105, 7.665, 15.41], [7.004, 6.9, 22.053], [2.411, 8.455, 17.642], [6.737, 1.654, 14.394], [8.774, 9.348, 20.371], [3.704, 0.191, 18.376], [2.088, 2.894, 17.775], [1.808, 4.38, 20.472], [5.179, 1.045, 14.42], [4.398, 5.591, 10.282], [6.181, 4.72, 15.803], [4.136, 2.345, 14.494], [5.084, 2.518, 17.333], [8.889, 9.703, 15.731], [10.439, 8.111, 12.931], [5.185, 1.097, 18.197], [0.941, 8.343, 18.426], [8.83, 1.339, 20.255], [5.176, 1.571, 19.952], [7.496, 4.658, 16.862], [6.714, 0.247, 18.317], [0.197, 9.927, 18.548], [8.807, 5.456, 16.151], [8.217, 8.64, 14.626], [5.04, 0.22, 15.926], [7.918, 3.039, 17.126], [5.311, 4.13, 20.308], [8.767, 6.623, 20.28]]}, "structure_after_r2SCAN": {"cell_angstrom": [10.5, 10.5, 31.0], "elements": "Si O O O O O O O O O Si Si O Si O O O O O Si O O Si Si Si O O Si O O O O O Si Si Si Si O O O Si O Si O O Si O Si O O O O O O O Si Si O O Si O Si Si O O Si O O O O O Si Hf Hf O Hf Hf O O O Hf O Hf O O O O O O O O O O O Hf Hf O O O O O O O O O O O Hf O O O Hf O Hf Hf O Hf O O Hf O Hf Hf O O Hf O O Hf O O Hf Hf O Hf O O O Hf O Hf O O Hf O Tc O O O O O O O O O O Tc B O O O O B Tc Tc O O Tc O O O Tc O O O O", "tags": "01001000000011111010000110011010001111010101011010101011001001100001111011121212221222222221112211222112122112121211121212221112211121211112122111111111111111111111111111111111", "positions_angstrom": [[1.001, 0.464, 6.038], [0.69, 9.503, 10.061], [0.733, 9.462, 5.411], [10.414, 1.648, 5.697], [2.72, 9.245, 11.804], [9.079, 9.995, 8.375], [3.467, 5.588, 7.25], [7.79, 6.24, 5.05], [2.524, 7.428, 5.425], [0.857, 7.606, 7.363], [3.625, 1.691, 6.502], [9.263, 5.832, 5.633], [9.005, 1.81, 12.033], [4.291, 9.519, 11.596], [6.026, 2.232, 11.88], [7.639, 4.088, 12.013], [7.44, 6.667, 11.456], [1.061, 4.887, 7.6], [1.136, 0.882, 11.834], [0.24, 6.236, 7.993], [2.949, 3.075, 6.988], [9.174, 3.035, 7.73], [0.988, 7.881, 5.76], [8.192, 5.279, 11.088], [2.14, 3.792, 10.948], [4.939, 6.402, 5.102], [7.831, 2.153, 5.672], [10.442, 1.783, 11.233], [0.33, 6.426, 9.583], [4.55, 7.909, 7.182], [4.867, 2.167, 9.595], [6.599, 3.22, 7.73], [0.977, 0.293, 7.644], [2.572, 4.368, 7.863], [7.628, 2.552, 11.554], [0.027, 10.48, 8.922], [0.562, 6.093, 11.15], [7.435, 9.059, 10.255], [10.41, 6.859, 5.04], [5.309, 8.267, 11.739], [3.802, 6.824, 6.217], [7.698, 2.365, 9.939], [9.294, 2.764, 6.106], [8.085, 4.82, 9.507], [5.089, 1.95, 5.834], [6.536, 7.813, 10.792], [2.636, 3.9, 9.402], [7.906, 3.385, 8.707], [0.662, 3.2, 11.097], [3.947, 0.714, 7.735], [4.719, 0.022, 12.818], [9.305, 6.053, 7.257], [10.202, 1.341, 9.707], [6.349, 5.993, 7.212], [1.862, 5.245, 11.568], [4.858, 2.959, 10.982], [7.565, 9.588, 8.706], [6.233, 4.165, 5.275], [0.706, 7.416, 12.036], [6.339, 5.727, 5.605], [6.504, 0.295, 8.48], [4.989, 0.686, 8.967], [1.206, 9.779, 11.604], [2.498, 0.951, 5.59], [7.126, 8.416, 7.687], [6.422, 2.822, 6.143], [9.533, 4.225, 5.38], [9.694, 5.413, 11.599], [5.889, 7.105, 9.49], [3.381, 2.996, 11.659], [4.524, 10.15, 10.124], [5.906, 7.376, 7.917], [1.825, 2.473, 21.431], [8.81, 2.39, 21.42], [7.152, 5.009, 18.03], [8.828, 6.656, 25.141], [5.317, 7.682, 21.383], [1.825, 7.911, 23.557], [1.138, 6.772, 19.404], [1.828, -0.064, 23.752], [3.577, 9.323, 24.04], [5.327, 7.911, 23.559], [7.099, 5.107, 20.101], [0.081, 5.507, 25.565], [3.577, 2.7, 25.512], [8.828, 5.184, 23.755], [0.078, 7.946, 25.514], [5.326, 2.66, 23.555], [7.074, 2.699, 25.511], [7.077, 7.949, 25.516], [3.579, 0.26, 25.565], [9.598, 7.51, 13.841], [3.404, 6.549, 21.36], [7.062, 3.799, 21.878], [3.578, 4.072, 24.04], [0.078, 9.321, 24.043], [10.54, 3.791, 21.872], [3.643, 1.292, 21.664], [0.078, 2.698, 25.51], [7.077, 0.259, 25.57], [1.828, 2.661, 23.556], [7.112, 9.044, 21.878], [0.148, 9.42, 12.832], [3.578, 5.509, 25.568], [3.194, 5.046, 18.052], [8.827, 7.911, 23.559], [5.33, -0.065, 23.751], [0.085, -0.119, 20.225], [0.295, 4.555, 18.045], [5.326, 5.186, 23.752], [8.813, 3.744, 19.962], [7.077, 9.322, 24.045], [3.659, 3.837, 21.878], [1.829, 6.656, 25.139], [5.346, 2.497, 21.483], [1.759, 4.634, 15.697], [7.25, -0.304, 20.162], [8.827, -0.065, 23.756], [5.363, 6.314, 19.856], [5.328, 1.407, 25.139], [5.327, 9.219, 20.044], [8.827, 1.407, 25.14], [5.327, 6.657, 25.141], [7.076, 5.51, 25.565], [0.086, 1.311, 21.704], [3.496, -0.196, 20.291], [1.823, 1.047, 19.934], [0.078, 0.259, 25.566], [1.829, 1.408, 25.139], [1.925, 9.025, 19.948], [0.101, 9.078, 21.862], [1.738, 7.674, 21.467], [7.076, 4.072, 24.04], [3.537, 9.05, 21.916], [0.079, 4.072, 24.04], [7.206, 9.12, 13.776], [6.978, 1.243, 21.478], [0.119, 6.463, 21.687], [8.819, 7.593, 21.45], [1.83, 5.186, 23.749], [10.435, 5.001, 20.156], [3.574, 7.95, 25.511], [8.827, 2.661, 23.557], [3.765, 4.995, 20.084], [5.201, 4.556, 10.64], [1.834, 4.169, 17.298], [10.527, 7.216, 16.935], [3.56, 6.403, 10.06], [7.455, 7.316, 15.814], [7.051, 6.544, 21.656], [2.506, 8.11, 17.267], [7.078, 1.376, 14.132], [8.836, 8.974, 19.974], [3.742, -0.122, 17.921], [2.105, 2.513, 17.335], [1.863, 4.015, 20.085], [5.465, 0.935, 14.228], [4.418, 5.573, 10.312], [6.386, 4.304, 15.372], [4.567, 2.321, 14.396], [5.09, 2.267, 17.064], [8.954, 9.586, 15.82], [10.45, 8.087, 12.944], [5.192, 0.807, 17.872], [1.022, 8.006, 18.027], [8.888, 0.97, 19.883], [5.11, 1.269, 19.602], [7.639, 4.197, 16.506], [6.748, 0.014, 17.976], [0.285, 9.593, 18.164], [9.021, 4.895, 15.831], [8.295, 8.394, 14.852], [5.262, 0.054, 15.694], [7.959, 2.567, 16.833], [5.359, 3.773, 19.915], [8.823, 6.255, 19.899]]}, "run_times": ["melt and quench of 2 cells with the learned potential PET-MAD, 64 runs (176 atoms): 3,810 to 7,221 s each on 4 vCPUs (AMD EPYC).", "r²SCAN relaxation, 127 runs (176 atoms): 197 to 989 s each on 16 vCPUs (AMD EPYC, Intel Xeon).", "HSE06 single point, 3 runs (176 atoms): 1,290 to 1,454 s each on 16 vCPUs (AMD EPYC, Intel Xeon)."]}